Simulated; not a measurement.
{"formula": "Ir3Si", "space_group": "I4/mcm", "property": "a calculation that gave no result", "of": {"calculation": "the Boltzmann equation for a metal", "settings": {"spin-orbit": true, "functional": "PBEsol"}}, "method": {"name": "An attempt at harmonic phonons and their coupling to the electrons by linear response in PBEsol, with spin–orbit coupling, and then at the Boltzmann equation", "program": "dft"}, "structure": {"cell": {"a": 5.244, "c": 7.978}, "sites": [["Ir", "4a", 0, 0, 0.25], ["Ir", "8h", 0.184, 0.684, 0], ["Si", "4b", 0, 0.5, 0.25]], "relaxed_in": "r²SCAN", "starting_structure": "a calculated one from the Materials Project"}, "ground_state": {"method": "r²SCAN", "program": "dft", "energy_above_hull_meV_per_atom": 29, "magnetic_order": "none"}, "notes_on_the_results": {"notes": ["It was stopped before it finished."]}, "run_times": {"this_calculation": ["PBEsol single point, 2 runs (8 atoms): 4 s (75 k-points) and 9 s (800 k-points) on 4 vCPUs (AMD EPYC).", "PBEsol relaxation (8 atoms, 7×7×7 k-mesh, 5 steps): 9 s on 4 vCPUs (AMD EPYC).", "PBEsol+SOC DFPT electron–phonon coupling with its ground state, Boltzmann resistivity and Eliashberg equations, unfinished (8 atoms, 432 k-points, 16-point q-mesh): 20 h on 60 vCPUs (Intel Xeon).", "Together these used 1200 vCPU-hours."]}}